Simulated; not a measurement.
{"formula": "AgAl3As2Se2", "space_group": "P-4m2", "property": "point defect", "of": {"defect": "V on Al's site", "site": ["Al", "2f", 0.5, 0.5, 0.2622]}, "method": {"name": "HSE06 supercell at one k-point, with the atoms held where r²SCAN left them after a search in PBEsol, and corrected for its size", "program": "VASP 6.6.1, with our DFT code for the band gap and the permittivities, and pydefect 0.10.1 for the correction", "known_error": "Twelve levels of V to Ni in five semiconductors, none an oxide or halide, lay 0.2 eV too near the valence band on average and up to 0.75."}, "notes": ["VASP then ran HSE06 on five of the defect's structures and on the perfect cell, with the atoms held. Those are the states that were stable in r²SCAN or might become so, with any other spin that lay lowest in PBEsol but that neither of the two could hold, and the hybrid hasn't tested any other charge. The valence-band top is the perfect cell's highest level, moved by r²SCAN's step from its k-point to the true top, and the gap of 2.1 eV is HSE06's by our DFT code.", "Where V has a partly filled d or f shell, its levels are less sure, since its structures and spins come from semilocal functionals, and a hybrid too can misplace such a shell.", "Only the nearest neighbours are listed, so longer bonds may be left out.", "The remaining notes are on the crystal's structure and ground state.", "r²SCAN puts Cu's and Ag's filled d levels too high, so such a compound's gap is typically 0.6 to 1.1 eV too narrow, and can close."], "structure": {"cell": {"a": 3.989, "c": 11.963}, "sites": [["Ag", "1a", 0, 0, 0], ["Al", "1d", 0, 0, 0.5], ["Al", "2f", 0.5, 0.5, 0.2622], ["As", "2g", 0, 0.5, 0.3806], ["Se", "2g", 0, 0.5, 0.8536]], "relaxed_in": "r²SCAN", "starting_structure": "a calculated one, made by putting other elements into a structure from the Materials Project or the Crystallography Open Database and relaxing it with the learned potential PET-OMat"}, "values": {"host_band_gap_eV": 2.06, "stable_charges": [0, -1], "transition_levels": [{"charges": "0/-1", "above_valence_band_eV": 1.21, "below_conduction_band_eV": 0.85}]}, "ground_state": {"method": "r²SCAN", "program": "our DFT code", "energy_above_hull_meV_per_atom": 18, "magnetic_order": "none"}, "notes_on_the_results": {"notes": ["Charges from +2 to −2 were calculated, in a supercell of 64 atoms whose images lie 11.3 Å apart. There, at one mean-value k-point, away from Γ, VASP relaxed 28 defect structures with PBEsol, and then, with r²SCAN, the best at each charge that the defect held. A relaxation stops, often at its first step in the second functional, once it is predicted to gain under 4 meV more in the first or 8 meV in the second, and that gain is counted. One that runs out of steps may have up to 50 meV left. The size correction (after Kumagai and Oba) uses a static permittivity of 8.9 to 9.4 by axis. Of two sites it is on the one that is lowest at a charge of +2, by 0.42 eV in PBEsol. Its other charges were started only there, and on another site its levels may differ.", "As the Fermi level rises through the gap, the defect's charge goes from 0 to −1. (0/−1) lies 1.21 eV above the valence-band top and 0.85 eV below the conduction-band bottom. No positive state was found to be stable in the gap (though the crossing (+1/0) lies only 0.19 eV inside the valence band).", "Counting from the valence-band top, the study from r²SCAN's energies, in the same gap, has (+1/0) at 0.25 eV; (0/−1) at 1.40 eV.", "At a charge of 0, with two unpaired electrons and 91% of the atoms' spin on one V, it has 2 Se at 2.46 Å and 2 As at 2.49 Å, where Al had 2 Se at 2.43 Å and 2 As at 2.45 Å. At a charge of −1, with three unpaired electrons and 95% of the atoms' spin on one V, it has 2 Se at 2.52 Å and 2 As at 2.56 Å, where Al had 2 Se at 2.43 Å and 2 As at 2.45 Å, and lies 0.3 Å off the site."]}, "run_times": {"this_property": ["Our DFT code, r²SCAN single point (8 atoms, 50 k-points): 8 s on 4 vCPUs (AMD EPYC).", "Our DFT code, HSE06 single point with band energies (8 atoms, 50 k-points, bands at 2 k-points): 29 s on 16 vCPUs (AMD EPYC).", "Our DFT code, r²SCAN single point with band energies (8 atoms, 150 k-points, bands at 4 k-points): 11 s on 4 vCPUs (AMD EPYC).", "Our DFT code, r²SCAN DFPT Γ-point phonons, permittivity and Born charges with their ground state (8 atoms, 100 k-points, further k-points of its own for the field's response): 30 s on 16 vCPUs (AMD EPYC).", "pydefect, finite-size charge corrections, 30 runs: 2 to 4 s each on 4 vCPUs, summing to 81 s.", "Its runs, timed or not, include those on the perfect crystal, and the semilocal search for the defect's structures."]}}